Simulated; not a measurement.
{"formula": "BaSrLaWO6", "space_group": "P222", "property": "electric field gradients and quadrupole couplings", "method": {"name": "r²SCAN+U (U = 3 eV on W)", "program": "dft", "known_error": "In our tests on 74 crystals, none a known magnet or with a U, 83 quadrupole couplings lay typically 10% from the measured ones, but small ones can be far off, and in four salts with nearly degenerate d orbitals Fe's Mössbauer splittings were mostly 1.6 to 3 times too large."}, "notes": ["The gradients are for atoms at rest. Vzz is the tensor's principal value of largest size. A coupling is the size of eQVzz/h, for the isotope's tabulated quadrupole moment Q (Stone, IAEA, INDC(NDS)-0833, 2021). A site's number counts its element's sites in the structure's order.", "Spin–orbit coupling is left out, which can move the gradients at and beside W. In our tests it moved some heavy elements' by next to nothing, and Bi's in Bi₂Se₃ by over half.", "We haven't compared a gradient at W with measurement, so the known error doesn't cover it.", "The gradients are those of the magnetic state, whose order, uneven filling of the orbitals or slight distortion can give a site a gradient or an asymmetry that the structure's symmetry forbids. Where it makes a site's atoms differ, the largest is given. An NQR line leaves out the hyperfine field of that order, which would split it.", "The remaining notes are on the crystal's structure and ground state.", "The gap in r²SCAN+U may be too narrow, but a U on Mo or W can also open a gap in a crystal that is really a metal.", "The magnetic orders were compared without spin–orbit coupling, which is strong on W, and can change which is lowest.", "r²SCAN+U can choose the wrong magnetic order, or give one to a crystal that really has none.", "A U can give moments to a compound with one d electron that really has none, as it does the metal SrVO₃, and VO₂, whose ions really pair."], "caution": "Some of these results are doubtful; see the notes after them.", "values": {"sites": {"Ba1": {"Vzz_1e21_V_per_m2": 8.96, "asymmetry": 0.57, "isotope": "137Ba", "quadrupole_coupling_size_MHz": 51.1, "highest_NQR_line_MHz": 26.9}, "Ba2": {"Vzz_1e21_V_per_m2": 8.95, "asymmetry": 0.47, "isotope": "137Ba", "quadrupole_coupling_size_MHz": 51.1, "highest_NQR_line_MHz": 26.4}, "Ba3": {"Vzz_1e21_V_per_m2": 16.6, "asymmetry": 0.9, "isotope": "137Ba", "quadrupole_coupling_size_MHz": 94.7, "highest_NQR_line_MHz": 53.4}, "Ba4": {"Vzz_1e21_V_per_m2": 9.43, "asymmetry": 0.52, "isotope": "137Ba", "quadrupole_coupling_size_MHz": 53.8, "highest_NQR_line_MHz": 28.1}, "Sr1": {"Vzz_1e21_V_per_m2": 13.2, "asymmetry": 0.17, "isotope": "87Sr", "quadrupole_coupling_size_MHz": 97.1, "highest_NQR_line_MHz": 16.2}, "Sr2": {"Vzz_1e21_V_per_m2": 14.7, "asymmetry": 0.18, "isotope": "87Sr", "quadrupole_coupling_size_MHz": 108, "highest_NQR_line_MHz": 18.0}, "Sr3": {"Vzz_1e21_V_per_m2": 12.5, "asymmetry": 0.55, "isotope": "87Sr", "quadrupole_coupling_size_MHz": 92.4, "highest_NQR_line_MHz": 15.0}, "Sr4": {"Vzz_1e21_V_per_m2": 6.76, "asymmetry": 0.49, "isotope": "87Sr", "quadrupole_coupling_size_MHz": 49.9, "highest_NQR_line_MHz": 8.15}, "La": {"Vzz_1e21_V_per_m2": 4.73, "asymmetry": 0.34, "Vzz_axis": "towards a neighbouring O", "isotope": "139La", "quadrupole_coupling_size_MHz": 23.5, "highest_NQR_line_MHz": 4.99}, "W": {"Vzz_1e21_V_per_m2": 14.9, "asymmetry": 0.61}, "O1": {"Vzz_1e21_V_per_m2": 0.89, "asymmetry": 0.96, "isotope": "17O", "quadrupole_coupling_size_MHz": 0.554, "highest_NQR_line_MHz": 0.148}, "O2": {"Vzz_1e21_V_per_m2": 1.69, "asymmetry": 0.51, "isotope": "17O", "quadrupole_coupling_size_MHz": 1.05, "highest_NQR_line_MHz": 0.3}, "O3": {"Vzz_1e21_V_per_m2": 1.78, "asymmetry": 0.89, "isotope": "17O", "quadrupole_coupling_size_MHz": 1.1, "highest_NQR_line_MHz": 0.297}, "O4": {"Vzz_1e21_V_per_m2": -1.82, "asymmetry": 0.42, "isotope": "17O", "quadrupole_coupling_size_MHz": 1.13, "highest_NQR_line_MHz": 0.327}, "O5": {"Vzz_1e21_V_per_m2": -2.45, "asymmetry": 0.67, "isotope": "17O", "quadrupole_coupling_size_MHz": 1.51, "highest_NQR_line_MHz": 0.423}, "O6": {"Vzz_1e21_V_per_m2": -1.19, "asymmetry": 0.69, "isotope": "17O", "quadrupole_coupling_size_MHz": 0.738, "highest_NQR_line_MHz": 0.206}}}, "structure": {"cell": {"a": 8.427, "b": 8.542, "c": 8.667}, "sites": [["Ba", "1a", 0, 0, 0], ["Ba", "1b", 0.5, 0, 0], ["Ba", "1c", 0, 0.5, 0], ["Ba", "1h", 0.5, 0.5, 0.5], ["Sr", "1d", 0, 0, 0.5], ["Sr", "1e", 0.5, 0.5, 0], ["Sr", "1f", 0.5, 0, 0.5], ["Sr", "1g", 0, 0.5, 0.5], ["La", "4u", 0.251, 0.2505, 0.2516], ["W", "4u", 0.2495, 0.2517, 0.7461], ["O", "4u", 0.0273, 0.302, 0.7625], ["O", "4u", 0.2246, 0.2859, 0.5171], ["O", "4u", 0.2008, 0.0211, 0.7206], ["O", "4u", 0.2669, 0.2253, 0.9775], ["O", "4u", 0.3041, 0.4782, 0.7773], ["O", "4u", 0.4708, 0.1965, 0.7187]], "relaxed_in": "r²SCAN+U (U = 3 eV on W)", "starting_structure": "a calculated one from the Materials Project"}, "ground_state": {"method": "r²SCAN+U", "program": "dft", "energy_above_hull_meV_per_atom": 88, "magnetic_order": "antiferromagnetic", "kind_of_order_is_decided_in_this_method": false}, "notes_on_the_results": {"notes": ["Where the asymmetry is near 1, Vzz's sign and axis say little.", "The remaining notes are on the crystal's structure and ground state.", "Started from a learned potential's guess instead, DFT relaxes the crystal into another form, with space group P1 and 15.58 Å³ per atom, which is 9 meV per atom lower.", "Another structure of this formula, one from the Materials Project in space group P-1, lies 11 meV per atom below the crystal.", "The lowest calculated mixture of competing phases rests on the fitted energy of W, with which that metal's compounds are usually off by 0.1 eV for each of its atoms, and seldom by over 0.3. Alloys and other metal-rich compounds of W are left out in r²SCAN+U, and one of them might lower the mixture.", "The electrons with a U may settle in several states, and this is the lowest that a search found in this cell."]}, "run_times": {"this_property": ["r²SCAN+U single point with electric field gradients (40 atoms, 72 k-points, spin-polarised): 4.2 min on 16 vCPUs (Intel Xeon)."]}}